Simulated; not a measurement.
{"formula": "ZnC4N6", "space_group": "Pnma", "property": "lattice thermal conductivity", "of": {"temperature_K": 300}, "method": {"name": "the phonons' Boltzmann equation by relaxation times, with three-phonon and isotope scattering, and wave-like tunnelling between branches, on forces from r²SCAN+rVV10", "program": "The DFT code and phono3py 4.13, with our own scripts for the force constants", "known_error": "In our tests near 300 K, some in PBEsol, crystals that were too anharmonic for this method or had imaginary modes came out at 0.3 to 4 times the measured value."}, "notes": ["Wavevectors q are in the reciprocal axes of the conventional cell.", "The remaining notes are on the crystal's structure and ground state.", "The gap in r²SCAN+rVV10 is typically 20 to 30% too narrow, by our tests."], "caution": "Some of these results are doubtful; see the notes after them.", "structure": {"cell": {"a": 7.66, "b": 7.6, "c": 11.33}, "sites": [["Zn", "4c", 0.2162, 0.25, 0.1558], ["C", "4c", 0.0641, 0.25, 0.478], ["C", "4c", 0.3625, 0.25, 0.4724], ["C", "8d", 0.2259, 0.1007, 0.7755], ["N", "4c", 0.004, 0.25, 0.0649], ["N", "4c", 0.1613, 0.25, 0.8039], ["N", "4c", 0.2154, 0.25, 0.5259], ["N", "4c", 0.4187, 0.25, 0.0525], ["N", "8d", 0.226, 0.0425, 0.2569]], "relaxed_in": "r²SCAN+rVV10", "starting_structure": "a measured one from the Crystallography Open Database"}, "values": {"conductivity_W_per_m_K": null}, "ground_state": {"method": "r²SCAN+rVV10", "program": "dft", "energy_above_hull_meV_per_atom": 293, "magnetic_order": "none"}, "notes_on_the_results": {"notes": ["The conductivity isn't settled, since the fitted force constants give imaginary phonons, among them one of 20i cm⁻¹ at q = (0, 1/2, 1/2) (in the Brillouin zone of Pnma), with 55% of its kinetic energy on N, 24% on C and 21% on Zn, so the crystal may be unstable at 0 K in this method, though the error from the fit or the k-points can be as large in a soft mode.", "With the imaginary modes simply left out, phono3py gives 1.2 W/(m K) at 300 K, as a mean over directions, with principal values from 0.38 to 2.0. That is by relaxation times and tunnelling, and without four-phonon scattering. It may be far off, and counts as no value. In our test in DFT, five real crystals with modes of up to 110i cm⁻¹ came out at 0.3 to 1.9 times their measured conductivities.", "Its harmonic spectrum, by frozen waves, leaves it unsettled whether any mode is imaginary. The lowest came out at 18i cm⁻¹ at Γ."]}, "run_times": {"this_property": ["Drawing of randomly displaced supercells: 2 s on 4 vCPUs (AMD EPYC).", "r²SCAN+rVV10 single point, 40 runs: from 9 s (132 atoms, 2 k-points) to 54 s (220 atoms, 3 k-points) on 16 vCPUs (AMD EPYC), summing to 14 min.", "r²SCAN DFPT permittivity and Born charges with their ground state (44 atoms, 18 k-points, 18-point k-mesh for the density and further k-points of its own for the field's response): 18 s on 16 vCPUs (AMD EPYC).", "phono3py, harmonic phonons, after a fit of force constants to given forces (44 atoms, 75 q-points): 3.0 min on 16 vCPUs (AMD EPYC).", "phono3py, phonon Boltzmann transport by relaxation times with three-phonon scattering, after a fit of force constants to given forces (44 atoms, 75 q-points): 6.0 min on 16 vCPUs (AMD EPYC).", "Together these used 6.2 vCPU-hours."]}}